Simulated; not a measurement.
{"formula": "BaRhBi", "space_group": "C2/m", "property": "plasma frequency and Fermi velocity", "method": {"name": "r²SCAN+rVV10", "program": "The DFT code and BoltzTraP2 26.3.1", "known_error": "In our tests on 28 metals, its plasma frequencies missed the measured ones by 13% in the median and were mostly too high, most of all in the magnets Fe and FeSn, at 1.7 and 2.6 times the measured."}, "notes": ["BoltzTraP2 interpolated the bands from 368 irreducible k-points. The sums over the Fermi surface are at 300 K, without spin–orbit coupling. The plasma frequency is Drude's, unscreened. All electrons are taken to have one mean free path λ, which isn't calculated. Correlations that make electrons heavier are left out."], "structure": {"cell": {"a": 12.923, "b": 4.69, "c": 6.04, "beta": 104.69}, "sites": [["Ba", "4i", 0.1215, 0, 0.3028], ["Rh", "4i", 0.2089, 0, 0.8688], ["Bi", "4i", 0.3938, 0, 0.2062]], "relaxed_in": "r²SCAN+rVV10", "starting_structure": "a calculated one from the Alexandria database"}, "values": {"plasma_frequency_eV": 2.35, "rms_fermi_velocity_1e5_m_per_s": 4.02, "resistivity_times_mean_free_path_1e-16_ohm_m2": 38.1, "lowest_plasma_frequency_eV": 1.97, "highest_plasma_frequency_eV": 2.59, "resistivity_times_mean_free_path_along_best_axis_1e-16_ohm_m2": 32.4, "resistivity_times_mean_free_path_along_worst_axis_1e-16_ohm_m2": 46.7}, "ground_state": {"method": "r²SCAN+rVV10", "program": "dft", "energy_above_hull_meV_per_atom": 52, "magnetic_order": "none"}, "notes_on_the_results": {"notes": ["The plasma frequency is 2.59 eV along b, 2.44 at 6° from the normal to the bc plane and 1.97 at 6° from c, with a root mean square of 2.35. On their own k-mesh, these sums have 0.38 states per eV and atom at the Fermi level.", "The resistivity times λ is 32.4 × 10⁻¹⁶ Ω m² along b, 37.8 at 4° from the normal to the bc plane and 46.7 at 4° from c, with a harmonic mean of 38.1."]}, "run_times": {"this_property": ["r²SCAN+rVV10 single point with band energies, 3 runs (6 atoms, 240 k-points): from 10 s (bands at 119 k-points) to 15 s (bands at 320 k-points) on 16 vCPUs (AMD EPYC), summing to 37 s.", "BoltzTraP2, band interpolation and Boltzmann transport, 2 runs (6 atoms): 2 s (3 bands, 119 irreducible k-points) and 3 s (4 bands, 368 irreducible k-points) on 4 vCPUs (AMD EPYC).", "Together these used 10 vCPU-minutes."]}}